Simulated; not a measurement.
{"title": "On amorphous AlF₃, one Al atom takes 1 py", "sort": "ligand addition", "process": "A model of a step in thermal atomic layer etching. Materials and reagents are varied systematically, so this pair needn't be a known or workable etch.", "surface": "amorphous AlF₃. The reacting atom is one of the top Al atoms, chosen for its low coordination. It starts with 5 F as neighbours, of which 1 F is terminal.", "notation": "Each energy is that of its equation's right side less the left, so it's negative where energy is released. What isn't in square brackets is a gas. py is pyridine.", "series": [{"series": "On fluorides and fluorinated surfaces, a metal atom takes 1 py", "what_changes": "the surface", "here": "amorphous AlF₃"}, {"series": "On surfaces of AlF₃, a metal atom takes 1 py", "what_changes": "the face or the site", "here": "amorphous AlF₃"}, {"series": "On amorphous AlF₃, one Al atom takes 1 of a neutral base", "what_changes": "the ligand", "here": "py"}, {"series": "On amorphous AlF₃, one Al atom takes one py after another", "what_changes": "their number", "here": 1}], "method": {"slab": "The slab is the lowest of 16 melts that were quenched within about 25 ps by the learned potential PET-MAD with D3(BJ). Both its sides were relaxed in r²SCAN+rVV10 before its lowest atoms were held. For this record DFT relaxed all but the 46 held atoms of the slab's 104 (Al₂₆F₇₈), in a periodic cell of 11.80 by 11.80 Å at 90° (1.39 nm²) that is 30 Å high.", "dft": "Plane-wave PAW DFT in our DFT code, with a cutoff of 570 eV (around which the plane waves fade out), the Γ point alone, Gaussian smearing of 0.02 eV and a dipole correction. Each gas is one molecule in a box, at the same cutoff. Structures were converged on r²SCAN+rVV10's own forces, to 0.03 eV/Å unless a doubt says otherwise, by our optimiser, in which a learned potential only chooses the next point. Each energy is then a single point with a search for lower electronic states, magnetic ones included. The values in HSE06-D3(BJ), rev-vdW-DF2, RPBE and ωB97M-V are such single points on r²SCAN+rVV10's structures, and not those methods' own minima or saddles. RPBE has no dispersion term, so can put a state that dispersion binds, as it does a large adsorbed molecule, far too high.", "search": "Each changed surface was searched with the potential PET-MAD-S 1.6, learned from r²SCAN without spin, with D3(BJ) added, in 144 to 576 relaxations from random starts, short hot dynamics, ligands placed anew and hops of anions. Only forms in which every ligand is whole and bonded to the reacting atom, and no other metal atom has moved by over 1.6 Å, were counted. Those counts include a deeper search, from new starts and with more moves of anions, for the surface without its Al atom and 3 F. The vacancy was also searched without the limit on moves, which gained 0.1 eV at most. More starts were then made from these states' forms and their relatives' (with other ligands, or more or fewer, on this slab or a like one), and most were first relaxed and ranked with a second learned potential. Such a start led DFT to the given form of [the surface with 1 py on its Al atom]. This record's counts and times leave out that ranking, and the starts that weren't kept. Molecules' shapes and spins were searched with the learned potential OrbMol-v2. DFT relaxed the lowest one or few of each, and its own lowest is given. A lower form may exist."}, "known_errors": ["This sort of step hasn't been checked against measurements on surfaces.", "A search with twice the effort and another seed led DFT to a form of one of the changed surfaces over 0.1 eV lower in 11 of 46 repeated cases (by up to 1.33 eV). Those repeats were made without any deeper search. On halides, slabs with 1.5 to 2.1 times the atoms changed 12 cases' energies by 0.076 eV on average (2.1% of their mean size), and by at most 0.22. VASP, on the same structures and where it found the same total moments, changed 26 cases' energies by 0.035 eV on average (1.3% of their mean size), and by at most 0.18. A finer k-mesh changed 24 cases' energies by 0.007 eV on average (0.2% of their mean size), and by at most 0.08.", "With two or more ligands on the atom, one search alone can miss a far lower form. ", "Molecules and crystals passed our check of the changes between like cases, against measured or tabulated enthalpies, which include the vibrations that these energies lack. r²SCAN+rVV10's mean errors, with their shares of the enthalpies' mean size, were 0.17 eV (5%) for 19 sublimations of halides, 0.10 eV (9%) for 13 gaseous dimers and adducts, 0.31 eV (33%) for 9 gas reactions that each exchange two to four F for Cl (half of it from InF₃ alone) and 0.33 eV (35%) for 4 reactions that form gaseous acetylacetonates. In the first two groups its values mostly lie above the enthalpies. On r²SCAN+rVV10's structures the four shares were 4, 8, 50 and 52% in HSE06-D3(BJ); 11, 10, 39 and 46% in rev-vdW-DF2; 43, 42, 41 and 53% in RPBE; 4, 5, 35 and 24% in ωB97M-V.", "Energies are electronic ones, extrapolated to no smearing, with no zero-point, thermal or entropy terms and no spin–orbit coupling. They hold for this slab and coverage, and the slab's size wasn't varied for this case.", "These are differences between minima. No barrier was calculated, nor any decomposition of the ligands, and each gas is the one written molecule, though some would condense or form larger ones."], "doubts": ["An amorphous surface has many unlike sites, and this is one site of one small model."], "values": [{"quantity": "energy to take up the last ligand", "definition": "[the starting surface] + pyridine → [the surface with 1 py on its Al atom]", "eV": {"r²SCAN+rVV10": -1.69, "HSE06-D3(BJ)": -1.62, "rev-vdW-DF2": -1.49, "RPBE": -0.81, "ωB97M-V": -1.65}, "agreement": "The 4 methods with dispersion agree on the sign, and span 0.20 eV, or 12% of r²SCAN+rVV10's value. RPBE, without dispersion, has the same sign as r²SCAN+rVV10."}, {"quantity": "energy for the atom to leave with its ligands", "definition": "[the surface with 1 py on its Al atom] → [the surface without its Al atom and 3 F] + AlF₃(py)", "eV": {"r²SCAN+rVV10": 4.07, "HSE06-D3(BJ)": 3.61, "rev-vdW-DF2": 3.34, "RPBE": 1.7, "ωB97M-V": 3.92}, "agreement": "The 4 methods with dispersion agree on the sign, and span 0.73 eV, or 18% of r²SCAN+rVV10's value. RPBE, without dispersion, has the same sign as r²SCAN+rVV10."}, {"quantity": "energy for the atom to leave as its plain halide", "definition": "[the starting surface] → [the surface without its Al atom and 3 F] + AlF₃", "eV": {"r²SCAN+rVV10": 4.39, "HSE06-D3(BJ)": 3.93, "rev-vdW-DF2": 3.69, "RPBE": 2.43, "ωB97M-V": 4.2}, "agreement": "The 4 methods with dispersion agree on the sign, and span 0.70 eV, or 16% of r²SCAN+rVV10's value. RPBE, without dispersion, has the same sign as r²SCAN+rVV10."}, {"quantity": "energy of the whole removal from this site", "definition": "[the starting surface] + pyridine → [the surface without its Al atom and 3 F] + AlF₃(py)", "eV": {"r²SCAN+rVV10": 2.38, "HSE06-D3(BJ)": 1.99, "rev-vdW-DF2": 1.85, "RPBE": 0.89, "ωB97M-V": 2.27}, "agreement": "The 4 methods with dispersion agree on the sign, and span 0.53 eV, or 22% of r²SCAN+rVV10's value. RPBE, without dispersion, has the same sign as r²SCAN+rVV10."}], "notes": ["With 1 py, 1 of the surface's own F has gone to a new site, and that state's energy includes this, on which the methods can differ much."], "states": {"about": "All of these are r²SCAN+rVV10's, unless a key names another method. An atom's number is its place in the cell, and a bonded neighbour is any atom within about 1.3 times the sum of the covalent radii. A slab's gap and edges are those of the whole thin slab at its k-points, surface states and underside included, so they aren't the material's own. Where a molecule has no bound empty level, its LUMO is a state of its box. The dipole is the whole cell's, and is positive where its positive end is on top. Numbers differ from state to state. Positions are those of the reacting atom, its ligands and their bonded neighbours, or of the atoms around a vacancy, with the vacuum along +z.", "each": [{"state": "the starting surface", "formula": "Al₂₆F₇₈", "bonded_neighbours_Å": {"Al17": "F99 1.64, F79 1.80, F37 1.80, F102 1.83, F95 1.86"}, "bonds_that_tie_it_to_the_surface_Å": {"Al17": [1.8, 1.8, 1.83, 1.86]}, "bader_charges_e": {"Al17": 2.64}, "gap_eV": {"r²SCAN+rVV10": 6.56, "HSE06-D3(BJ)": 7.94}, "band_edges_from_the_vacuum_eV": {"r²SCAN+rVV10": {"highest_filled": -9.36, "lowest_empty": -2.8}, "HSE06-D3(BJ)": {"highest_filled": -10.57, "lowest_empty": -2.63}}, "dipole_e_Å": 0.62, "positions_Å": "Al17 8.90 16.93 15.01; F37 7.12 16.92 14.73; F79 10.69 17.07 14.83; F95 8.91 18.77 14.82; F99 8.87 16.38 16.55; F102 8.98 15.66 13.69"}, {"state": "the surface with 1 py on its Al atom", "formula": "Al₂₆C₅H₅NF₇₈", "other_starts_relaxed_by_dft_lie_higher_by_eV": [0.38, 0.38, 0.43, 0.43], "bonded_neighbours_Å": {"Al17": "F79 1.77, F37 1.77, F102 1.79, F95 1.82, N105 1.94"}, "bonds_that_tie_it_to_the_surface_Å": {"Al17": [1.77, 1.77, 1.79, 1.82]}, "ligands'_bonds_to_metal_atoms_Å": ["py: N105–Al17 1.94"], "rise_from_its_starting_place_Å": -0.17, "bader_charges_e": {"Al17": 2.62, "N105": -1.5, "sum over the ligands": 0.09}, "gap_eV": {"r²SCAN+rVV10": 4.25, "HSE06-D3(BJ)": 5.55}, "band_edges_from_the_vacuum_eV": {"r²SCAN+rVV10": {"highest_filled": -7.44, "lowest_empty": -3.19}, "HSE06-D3(BJ)": {"highest_filled": -8.37, "lowest_empty": -2.82}}, "dipole_e_Å": 2.13, "positions_Å": "Al17 8.86 17.00 14.85; F37 7.09 16.97 14.79; F79 10.62 17.10 14.83; F95 8.88 18.82 14.88; F102 8.91 15.67 13.66; N105 8.87 16.11 16.56; C106 9.89 15.28 16.86; C107 9.89 14.49 17.99; C108 8.82 14.57 18.86; C109 7.77 15.43 18.57; C110 7.82 16.18 17.41; H111 10.72 15.24 16.16; H112 10.73 13.82 18.16; H113 8.79 13.96 19.76; H114 6.90 15.52 19.21; H115 7.01 16.84 17.12"}, {"state": "pyridine", "formula": "C₅H₅N", "bader_charges_e": {"N1": -1.24}}, {"state": "the surface without its Al atom and 3 F", "formula": "Al₂₅F₇₅", "other_starts_relaxed_by_dft_lie_higher_by_eV": [0.28, 0.29, 0.43, 0.45, 0.72], "bonded_neighbours_Å": {"F36": "Al21 1.72, Al14 1.96", "F92": "Al14 1.66", "Al10": "F100 1.73, F44 1.73, F66 1.75, F70 1.76, F59 1.83", "Al14": "F92 1.66, F35 1.85, F45 1.86, F66 1.86, F89 1.87, F36 1.96", "Al21": "F26 1.71, F36 1.72, F37 1.75, F42 1.80, F75 1.82", "Al23": "F76 1.71, F97 1.73, F59 1.74, F96 1.76, F34 1.80", "F96": "Al23 1.76, Al16 1.88", "Al16": "F30 1.63, F87 1.76, F88 1.80, F81 1.87, F96 1.88"}, "gap_eV": {"r²SCAN+rVV10": 6.15, "HSE06-D3(BJ)": 7.52}, "dipole_e_Å": 0.1, "positions_Å": "Al10 11.56 5.80 13.32; Al14 8.76 7.96 13.40; Al16 12.35 1.02 14.53; Al21 5.82 6.28 13.56; Al23 10.15 2.70 12.50; F36 7.53 6.43 13.46; F92 8.89 7.92 15.05; F96 10.89 2.07 13.97"}, {"state": "AlF₃(py)", "formula": "AlC₅H₅NF₃", "bonded_neighbours_Å": {"Al1": "F3 1.66, F2 1.66, F4 1.66, N5 1.96"}, "bader_charges_e": {"Al1": 2.6, "F2": -0.88, "F3": -0.89, "F4": -0.88, "N5": -1.46}, "homo_lumo_gap_eV": {"r²SCAN+rVV10": 4.94, "HSE06-D3(BJ)": 5.73}, "positions_Å": "Al1 7.55 10.68 7.07; F2 8.73 11.15 6.01; F3 6.24 9.94 6.37; F4 7.18 11.69 8.33; N5 8.46 9.22 8.02; C6 9.39 8.49 7.39; C7 10.02 7.43 8.02; C8 9.68 7.12 9.33; C9 8.72 7.89 9.98; C10 8.13 8.94 9.29; H11 9.62 8.78 6.38; H12 10.77 6.86 7.48; H13 10.16 6.30 9.84; H14 8.44 7.69 11.00; H15 7.39 9.58 9.74"}, {"state": "AlF₃", "formula": "AlF₃", "bonded_neighbours_Å": {"Al1": "F4 1.63, F3 1.63, F2 1.63"}, "bader_charges_e": {"Al1": 2.6, "F4": -0.87}}]}, "run_times": ["r²SCAN+rVV10 relaxation in our DFT code, with the learned potential PET-MAD choosing the steps, 17 runs (100 to 115 atoms): 39 to 250 s each on 16 vCPUs (AMD EPYC, Intel Xeon, Intel Xeon 6975P-C).", "r²SCAN+rVV10 single point in our DFT code, with a search for lower electronic states, 17 runs (100 to 115 atoms): 46 to 218 s each on 16 vCPUs (AMD EPYC, AMD EPYC 9755, Intel Xeon, Intel Xeon 6975P-C, Intel Xeon Platinum 8488C).", "search for low forms with the learned potential PET-MAD and D3(BJ), 3 runs (100 to 115 atoms): 1,210 to 2,497 s each on 16 vCPUs (AMD EPYC, Intel Xeon).", "search for low forms with the learned potential PET-MAD and D3(BJ), 4 runs (100 to 104 atoms): 1,318 to 2,254 s each on 32 vCPUs (AMD EPYC).", "rev-vdW-DF2 single point in our DFT code, with a search for lower electronic states, 4 runs (100 to 115 atoms): 31 to 99 s each on 16 vCPUs (AMD EPYC, AMD EPYC 9755).", "RPBE single point in our DFT code, with a search for lower electronic states, 4 runs (100 to 115 atoms): 21 to 107 s each on 16 vCPUs (AMD EPYC, AMD EPYC 9755, Intel Xeon).", "HSE06-D3(BJ) single point in our DFT code, with a search for lower electronic states, 2 runs (100 to 104 atoms): 11 s each on one H200.", "ωB97M-V single point in our DFT code, with a search for lower electronic states, 2 runs (100 to 104 atoms): 31 to 33 s each on one H200.", "HSE06-D3(BJ) single point in our DFT code, with a search for lower electronic states, 2 runs (100 to 115 atoms): 15 to 17 s each on one H100.", "ωB97M-V single point in our DFT code, with a search for lower electronic states, 2 runs (100 to 115 atoms): 33 to 36 s each on one H100.", "search for a molecule's low forms with the learned potential OrbMol-v2, 3 runs (4 to 15 atoms): 21 to 45 s each on 8 vCPUs (AMD EPYC, Intel Xeon).", "r²SCAN+rVV10 relaxation of a molecule in our DFT code, with the learned potential OrbMol-v2 choosing the steps, 3 runs (4 to 15 atoms): 13 to 208 s each on 16 vCPUs (AMD EPYC).", "r²SCAN+rVV10 single point of a molecule in our DFT code, with a search for lower electronic states, 3 runs (4 to 15 atoms): 29 to 162 s each on 8 vCPUs (AMD EPYC).", "rev-vdW-DF2 single point of a molecule in our DFT code, with a search for lower electronic states, 3 runs (4 to 15 atoms): 18 to 45 s each on 8 vCPUs (AMD EPYC).", "RPBE single point of a molecule in our DFT code, with a search for lower electronic states, 3 runs (4 to 15 atoms): 10 to 27 s each on 8 vCPUs (AMD EPYC).", "HSE06-D3(BJ) single point of a molecule in our DFT code, with a search for lower electronic states, 2 runs (4 to 11 atoms): 20 to 37 s each on 8 vCPUs (AMD EPYC).", "ωB97M-V single point of a molecule in our DFT code, with a search for lower electronic states, 2 runs (4 to 11 atoms): 63 to 92 s each on 8 vCPUs (AMD EPYC).", "HSE06-D3(BJ) single point of a molecule in our DFT code, with a search for lower electronic states (15 atoms): 14 s on one H100.", "ωB97M-V single point of a molecule in our DFT code, with a search for lower electronic states (15 atoms): 16 s on one H200."]}